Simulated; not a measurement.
{"formula": "Ca4O3F2", "space_group": "C2/m", "property": "orbital make-up of the electronic states", "method": {"name": "r²SCAN, with Löwdin's projections of the states", "program": "our DFT code", "known_error": "In our tests on 61 crystals, our DFT code and VASP agreed within 0.05 eV on a centre and 1 point on a share nine times in ten, but another choice of orbitals often changes a share by 10 to 60% of itself, and typically moves a centre by 0.1 eV, or by 0.3 for an early metal's d and 0.7 for a metal's p."}, "notes": ["Our DFT code projects the states on free atoms' orbitals, made orthogonal by Löwdin's method, and our own script averages over energy, so counts and shares are approximate.", "A shell's centre is the mean energy of the middle 80% of its filled states, over all its element's atoms, and its marks are the means around their 10% and 90% points. Its count includes its share of the bonds, so a formally empty shell has one too.", "What a shell has below the lowest energy that is counted, as in the 2s bands of N, O and F, is left out, so its count can be short.", "Energies are from the valence-band top, and states are counted down to −12 eV. A shell may have gaps between its marks, so its centre is a mean and needn't be a level. Weight in a distant band can pull a mark far out, and the centre too.", "The shares of the highest filled and the lowest empty state are means over any states that are degenerate with them. Those within 0.3 eV can differ, since a flatter band nearby can outweigh that state.", "The empty d shell of Ca is projected on for the shares, and not for the counts.", "The d shell of Ca is wide enough to take in part of the neighbours' states, so its weight in the filled states can be too high.", "The remaining notes are on the crystal's structure and ground state.", "The gap in r²SCAN is typically 20 to 30% too narrow, by our tests."], "caution": "Some of these results are doubtful; see the notes after them.", "structure": {"cell": {"a": 11.384, "b": 3.371, "c": 8.601, "beta": 123.66}, "sites": [["Ca", "4i", 0.23, 0, 0.2945], ["Ca", "4i", 0.4077, 0, 0.108], ["O", "2a", 0, 0, 0], ["O", "4i", 0.1988, 0, 0.8134], ["F", "4i", 0.3668, 0, 0.6199]], "relaxed_in": "r²SCAN", "starting_structure": "a calculated one from the Alexandria database"}, "values": {"filled_shells": {"O 2p": {"electrons_per_atom": 5.4, "centre_eV": -0.75, "lower_mark_eV": -1.4, "upper_mark_eV": -0.3}, "F 2p": {"electrons_per_atom": 5.8, "centre_eV": -4.29, "lower_mark_eV": -4.8, "upper_mark_eV": -3.9}}, "shares_within_0.3_eV_of_the_valence_band_top_percent": {"O 2p": 90, "Ca 3d": 7, "F 2p": 1, "the rest": 2}, "shares_within_0.3_eV_of_the_conduction_band_bottom_percent": {"Ca 3d": 31, "O 2p": 3, "F 2p": 1, "the rest": 66}, "shares_of_the_highest_filled_state_percent": {"O 2p": 93, "Ca 3d": 5, "F 2p": 1, "the rest": 2}, "shares_of_the_lowest_empty_state_percent": {"Ca 3d": 10, "O 2p": 1, "the rest": 88}}, "ground_state": {"method": "r²SCAN", "program": "our DFT code", "energy_above_hull_meV_per_atom": 75, "magnetic_order": "none"}, "notes_on_the_results": {"notes": ["The rest of the states lies in shells that aren't named, such as most elements' outer s, or in no orbital, as between the atoms. At the conduction-band bottom it is so large that the named shells are a poor description. Most metals' empty p shells aren't projected on, so their neighbours' counts and shares take in part of that weight."]}, "run_times": {"this_property": ["Our DFT code, r²SCAN single point with density of states, 2 runs (9 atoms, 8×8×8 k-mesh, 18×18×18 k-mesh for the density of states): 41 to 48 s each on 16 vCPUs (AMD EPYC).", "Of these, the runs added for the analysis of the shells (methods run: r²SCAN) used 11 vCPU-minutes.", "Of these, the runs added for the analysis of the band edges (methods run: r²SCAN) used 13 vCPU-minutes.", "A calculation may also rest on runs that weren't added for it."]}}